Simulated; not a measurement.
{"formula": "Cs3HfF7", "space_group": "Cm", "property": "relaxed structure and formation energy", "method": {"name": "r²SCAN", "program": "our DFT code", "known_error": "On oxides and halides in our tests, it missed measured formation enthalpies by 0.07 eV per atom and volumes by 1% on average. Its competing phases and elements may have used any of our builds. Put on one zero, their energies agreed within 0.13 meV per atom in nine of ten, but about one magnetic run in fifty ended in another state."}, "notes": ["A learned potential took the relaxation's first steps, and DFT finished it. No distortion of lower symmetry was looked for, except any that an order of spins or orbitals brings, so the crystal may be unstable against one.", "The values with spin–orbit coupling rest on a further run, with no atom moved. All the others leave it out.", "The hull is built from a list of measured and predicted phases of these elements, in the same method. Most of those were relaxed by a learned potential and then loosely by DFT, which in a few left the potential's cell as it was.", "In our tests the cohesive energies of 22 transition metals missed by 0.4 eV per atom on average, and a compound carries its elements' errors in proportion.", "A label such as Cs1 counts that element's sites, in the structure's order.", "The formation energy is relative to bcc Cs, hcp Hf and F₂ molecules.", "The gap of a halide in r²SCAN is typically 25 to 35% too narrow, by our tests."], "caution": "Some of these results are doubtful; see the notes after them.", "structure": {"cell": {"a": 9.888, "b": 9.956, "c": 6.761, "beta": 135.44}, "sites": [["Cs", "2a", 0, 0, 0], ["Cs", "4b", -0.0336, 0.2508, 0.4469], ["Hf", "2a", 0.4817, 0, -0.0485], ["F", "2a", 0.3143, 0, 0.0242], ["F", "2a", 0.6436, 0, -0.1317], ["F", "2a", 0.7495, 0, 0.3717], ["F", "4b", 0.0429, 0.3015, 0.0852], ["F", "4b", 0.288, 0.1207, 0.599]], "relaxed_in": "r²SCAN", "before_relaxation": {"source": "a calculated one from the Alexandria database", "space_group": "Cm", "cell": {"a": 9.666, "b": 9.246, "c": 7.255, "beta": 129.46}, "sites": [["Cs", "2a", 0, 0, 0], ["Cs", "4b", 0.0066, 0.2591, 0.5477], ["Hf", "2a", 0.5425, 0, 0.0966], ["F", "2a", 0.3794, 0, 0.1849], ["F", "2a", 0.7056, 0, 0.0105], ["F", "2a", 0.7836, 0, 0.4603], ["F", "4b", 0.1039, 0.2864, 0.2229], ["F", "4b", 0.3702, 0.1347, 0.8059]]}}, "values": {"formation_energy_eV_per_atom": -3.558, "energy_above_hull_meV_per_atom": 4, "cohesive_energy_eV_per_atom": 4.88, "band_gap_eV": 6.35, "gap_is_direct": false, "least_direct_gap_eV": 6.38, "density_g_per_cm3": 5.05, "volume_Å3_per_atom": 21.23, "magnetic_order": "none", "formation_energy_with_spin_orbit_eV_per_atom": -3.556, "band_gap_with_spin_orbit_eV": 6.35, "least_direct_gap_with_spin_orbit_eV": 6.38, "dimensions_of_bonding": 3, "is_polar": true, "nearest_neighbours_Å": {"Hf–F": 2.03, "Cs–F": 2.86}, "neighbours": {"Cs1": "7 F at 2.96 to 3.09 Å", "Cs2": "10 F (7 at 2.86 to 3.23 and 3 at 3.73 to 3.85 Å) [2 more F at 4.04 Å]", "Hf": "7 F at 2.03 to 2.09 Å [HfF₇ pentagonal bipyramid]", "F1 and F2": "1 Hf at 2.03 to 2.04 Å and 5 Cs (3 at 2.96 to 3.23 and 2 at 3.73 to 3.76 Å)", "F3, F4 and F5": "1 Hf at 2.07 to 2.09 Å and 3 Cs at 2.86 to 3.09 Å"}, "lowest_mixture_of_other_formulas": [{"formula": "Cs2HfF6", "space_group": "P-3m1", "share_of_atoms": 0.818, "formation_energy_eV_per_atom": -3.718, "structure_is_from": "the Materials Project"}, {"formula": "CsF", "space_group": "Fm-3m", "share_of_atoms": 0.182, "formation_energy_eV_per_atom": -2.856, "structure_is_from": "the Materials Project"}], "energy_above_that_mixture_meV_per_atom": 4}, "repeats": [{"of": "relaxation and ground state", "report": ["VASP relaxed Cs₃HfF₇ again in r²SCAN, from our DFT code's structure but with its own starting spins, with VASP's own PAW files and energies of the elements. Our DFT code's values are in brackets.", "It has space group Cm, with a = 9.891 Å (9.888 Å), b = 9.949 Å (9.956 Å), c = 6.766 Å (6.761 Å), β = 135.51° (135.44°), and no atom shifted by more than 0.009 Å within the cell.", "Formation energy: −3.578 eV per atom (−3.558).", "Volume: 21.21 Å³ per atom (21.23).", "Gap: 6.34 eV (6.35)."], "run_times": {"this_calculation": ["The learned potential PET-OMat, finite-difference Hessian to precondition DFT's relaxation (11 atoms): 13 s on 4 vCPUs (AMD EPYC)."]}}], "notes_on_the_results": {"notes": ["The crystal's relaxation moved far from the starting structure.", "Another structure of this formula, one built by analogy with a form of Cs₃TiF₇, in space group P4/mbm, lies 5 meV per atom above the crystal, which counts as a tie, and has nearly the same volume.", "No moments survive from a start with parallel spins.", "The band gap is indirect, from the zone-boundary point k = (0, 0, 0.5) to Γ. The least direct gap lies at Γ. Here k is in the reciprocal axes of the conventional cell."]}, "run_times": {"relaxation_and_ground_state": ["The learned potential PET-MAD, first guess at the structure, which DFT may not use (11 atoms): 16 s on 4 vCPUs (AMD EPYC).", "Our DFT code, r²SCAN single point, 3 runs (11 atoms): from 16 s (3×3×3 k-mesh) to 30 s (45 k-points, spin-polarised) on 4 vCPUs (Intel Xeon), summing to 73 s.", "Our DFT code, r²SCAN relaxation, 2 runs (11 atoms): 25 s (48 k-points, 2 steps) and 53 s (45 k-points, 11 steps) on 4 vCPUs (Intel Xeon).", "Our DFT code, r²SCAN single point with band energies, 2 runs (11 atoms, 48 k-points): 18 s (bands at 15 k-points) and 21 s (bands at 69 k-points) on 4 vCPUs (Intel Xeon).", "Our DFT code, r²SCAN+SOC single point with band energies (11 atoms, 3×3×3 k-mesh, bands at 11 k-points): 7 s on 16 vCPUs (Intel Xeon).", "Together these used 16 vCPU-minutes."]}}